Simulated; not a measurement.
{"step": "NH3* + F* → NH2* + HF*", "face": "θ-CuAl₂(001)", "about": "Part of a network of reactions for the thermal atomic layer deposition of CuAl2 on itself. The slab was cut from the crystal at rev-vdW-DF2's lattice (a = 6.044, c = 4.870 Å), and is 7.1 Å thick, with its lowest 55% of atoms held and Al outermost. In rev-vdW-DF2 it had the lowest surface energy of 29 endings of 9 low-index faces that aren't polar, each in its smallest cell, at chemical potentials midway between those of the film's equilibria with its two neighbouring solids. In rev-vdW-DF2's tests of this slab with Cl, CO and an adatom, a finer k-mesh than the energies' moved an energy of adsorption by up to 0.07 eV (5.8%), a wider cell (where the site was the same) by 0.02 eV (1.8%), and more held layers by 0.10 eV (8.0%), where the percentages are of those energies' mean size. The film is taken to be this form of the crystal, though it may grow in another, or be amorphous.", "method": "Plane-wave PAW DFT in our DFT code. rev-vdW-DF2 made the structures and vibrations, from starts that learned potentials proposed, and r²SCAN+rVV10, optB88-vdW and RPBE are single points on those structures. optB88-vdW is close kin to rev-vdW-DF2, so their agreement shows little, and RPBE has no dispersion, so it binds large fragments too weakly. A star marks what is adsorbed. Each fragment is alone in its cell on a clean face, where a film that grows is crowded and rough. Energies are electronic, with no zero-point energy unless they say so. The slab is Al64Cu24, with its lowest 48 atoms held, in a cell of 1.46 nm² by 25 Å, with a dipole correction. Its k-mesh is 3×3 for structures and 3×3 for energies, which are extrapolated from a Gaussian smearing of 0.2 eV. Each energy had a search for lower electronic states. rev-vdW-DF2's also tested for a magnet, and the other methods have spin only where it found one. Wavenumbers are with the slab held still, so by the reduced mass the stretch of a bond to one of its atoms is too low, by up to about half where that atom is much the lighter. Reactants and products are each at their lowest found, and apart, from runs that aren't among those timed here. Atoms count as bonded within 1.22 times the sum of their covalent radii plus 0.1 Å, and hollows of different stacking aren't told apart.", "search": "The learned potential PET-MAD began 18 scans and 40 guesses with the bonds half made, and refined the lowest, which it also tried at 24 other places. Another learned potential climbed from 32 copies of the lowest tops. DFT tried 2 of the lowest paths, and a lower one may exist. Moves between sites and conformers are taken to be faster than the step. One calculator jumped between all these structures, which is the likely cause of any warning on its trajectory's energy.", "known_errors": ["Against 15 barriers of small molecules on Ru, Rh, Ir and NiAl, derived from measurements (three are those of functionals that match molecular beams, one of them RPBE), the mean absolute error was 0.41 eV (46% of the mean size) in rev-vdW-DF2, 0.50 (55%) in r²SCAN+rVV10, 0.35 (39%) in optB88-vdW and 0.16 (18%) in RPBE. On average rev-vdW-DF2 put the 7 from the gas 0.56 eV (77%) too low, the 5 splittings on the surface 0.29 eV (31%) too low and the 3 recombinations 0.28 eV (22%) too high. In rev-vdW-DF2, 29 differences between them of over 0.2 eV (0.87 on average) were 58% off, and 86% had the right sign. So rev-vdW-DF2 missed our pass mark (0.2 eV and 25%, with differences under 50% off and 85% right in sign). RPBE met it. Trends between faces are barely tested. No measured case had a halogen, a precursor or a large ligand, or was on Mo or a silicide.", "A random 162 steps were searched again on PET-MAD alone, about three times as hard and from another seed. In rev-vdW-DF2 its top was over 0.1 eV lower (about 14% of a typical barrier) in 24, and that much higher in 11. Only 10 of the lower ones were converged saddles that lead to the products, and those were at most 0.5 eV lower.", "As a test of the program alone, VASP made r²SCAN+rVV10 single points on the same structures for 1099 steps of smaller fragments without spin. Its barriers differed from our DFT code's by a mean 0.004 eV (0.6% of their mean size), and by at most 0.03."], "outcome": "The top is a saddle that was converged on DFT's forces, with a negative curvature along its mode. DFT relaxations from its two sides gave the structures before and after it. Those could stop at 0.05 eV/Å, so either may be a shelf and no true minimum.", "top_above_the_reactants_eV": {"rev-vdW-DF2": 1.63, "r²SCAN+rVV10": 1.52, "optB88-vdW": 1.71, "RPBE": 1.75, "range": "0.23 eV, 14% of their mean size (0.19 eV without RPBE)"}, "reaction_energy_eV": {"rev-vdW-DF2": 1.21, "r²SCAN+rVV10": 1.05, "optB88-vdW": 1.3, "RPBE": 1.29, "range": "0.25 eV, 21% of their mean size (0.25 eV without RPBE)", "signs": "agree"}, "rates": {"about": "By transition-state theory, at kT/h over the highest in free energy of the top and the two sides, with no tunnelling, diffusion or count of equivalent paths. Where two fragments meet, a constant is per site, and is to be multiplied by both coverages. The adsorbate's atoms vibrate harmonically on a rigid slab, with imaginary modes and those under 50 cm⁻¹ raised to that, which understates the entropy of what is loosely bound.", "°C": [200, 300, 400], "forward": {"rev-vdW-DF2_zero_point_change_to_the_top_eV": -0.08, "rev-vdW-DF2_prefactor_over_the_top_at_300_°C_per_s": "1.0e+12", "log10_rate_constant_per_s": {"rev-vdW-DF2": [-4.5, -1.6, 0.4], "r²SCAN+rVV10": [-3.3, -0.7, 1.2], "optB88-vdW": [-5.4, -2.4, -0.2], "RPBE": [-5.8, -2.7, -0.5], "range": [2.5, 2.0, 1.7], "range_without_RPBE": [2.1, 1.7, 1.4]}}, "backward": {"rev-vdW-DF2_zero_point_change_to_the_top_eV": 0.02, "rev-vdW-DF2_prefactor_over_the_top_at_300_°C_per_s": "1.7e+12", "log10_rate_constant_per_s": {"rev-vdW-DF2": [7.5, 8.3, 8.9], "r²SCAN+rVV10": [6.9, 7.9, 8.5], "optB88-vdW": [7.5, 8.3, 8.9], "RPBE": [7.1, 8.0, 8.6], "range": [0.6, 0.4, 0.4], "range_without_RPBE": [0.6, 0.4, 0.4]}}}, "in_rev-vdW-DF2": {"apart": {"NH3*": "N to 1 Al", "F*": "F to 1 Al", "HF*": "F to 1 Al", "NH2*": "N to 2 Al"}, "along_the_path": {"before": {"eV_against_the_top_on_the_structures_mesh": -1.73, "parting_N1–H4_Å": 1.04, "forming_H4–F5_Å": 1.88, "bonded": "N to 1 Al; F to 1 Al"}, "top": {"eV_against_the_top_on_the_structures_mesh": 0.0, "parting_N1–H4_Å": 1.64, "forming_H4–F5_Å": 0.99, "bonded": "N to 2 Al; F to 1 Al"}, "after": {"eV_against_the_top_on_the_structures_mesh": -0.56, "parting_N1–H4_Å": 3.54, "forming_H4–F5_Å": 0.96, "bonded": "N to 2 Al"}}, "at_the_top": {"bonds_to_the_slab_Å": {"N1–Al(s)": [1.98, 2.26], "F5–Al(s)": [2.26]}, "own_bonds_Å": {"N1–H2": 1.03, "N1–H3": 1.03, "H4–F5": 0.99}, "bader_charge_e": -0.97, "bader_charges_e": {"N1": -1.55, "H2": 0.36, "H3": 0.36, "H4": 0.66, "F5": -0.8}, "work_function_eV": {"clean": 4.06, "with_it": 3.77}, "largest_move_of_a_slab_atom_Å": 0.29, "wavenumbers_cm-1": "165i 67 113 161 291 397 443 652 790 868 984 1453 2840 3246 3349", "structure_Å": "N1 0.00 0.00 1.47; H2 0.81 0.37 1.99; H3 -0.37 -0.81 2.00; H4 -1.00 1.00 2.30; F5 -1.70 1.70 2.33; Al(s) 0.80 -0.80 -0.15; Al(s) -1.29 1.29 0.14"}}, "run_times": ["a search for a fragment's poses with the learned potential PET-MAD (92 atoms): 205 s on 16 vCPUs (AMD EPYC).", "a search for a step's saddles with the learned potential PET-MAD (93 atoms): 2,295 s on 16 vCPUs (AMD EPYC).", "rev-vdW-DF2 search for a saddle and its ends in our DFT code, with the learned potential PET-MAD choosing the steps (93 atoms): 1,089 s on 16 vCPUs (AMD EPYC).", "rev-vdW-DF2 relaxation of a slab in our DFT code (88 atoms): 45 s on 16 vCPUs (AMD EPYC).", "rev-vdW-DF2 single point on a slab in our DFT code, with a search for lower electronic states, 3 runs (88 to 93 atoms): 29 to 474 s each on 16 vCPUs (AMD EPYC, Intel Xeon).", "r²SCAN+rVV10 single point on a slab in our DFT code, with a search for lower electronic states, 2 runs (88 to 93 atoms): 112 to 169 s each on 16 vCPUs (AMD EPYC).", "optB88-vdW single point on a slab in our DFT code, with a search for lower electronic states, 2 runs (88 to 93 atoms): 32 to 86 s each on 16 vCPUs (AMD EPYC).", "RPBE single point on a slab in our DFT code, with a search for lower electronic states, 2 runs (88 to 93 atoms): 34 to 69 s each on 16 vCPUs (AMD EPYC).", "searches for saddles and their ends with a learned potential, and not DFT (93 atoms): 31 s on one shared H100.", "rev-vdW-DF2 force constants of an adsorbate by finite differences in our DFT code (93 atoms): 982 s on 16 vCPUs (AMD EPYC)."]}